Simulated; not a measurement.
{"formula": "Li(H2SeO3)(HSeO3)", "space_group": "Pc", "property": "band gap", "method": {"name": "HSE06, without phonons or spin–orbit coupling, but for the values that name the coupling", "program": "dft"}, "notes": ["Coordinates of k are in the reciprocal axes of the conventional cell."], "values": {"band_gap_eV": 5.86, "gap_type": "indirect", "valence_top_at": "zone-boundary point k = (0.5, 0, 0)", "conduction_bottom_at": "zone-boundary point k = (0.5, 0.5, 0)", "least_direct_gap_eV": 5.95, "least_direct_gap_at": "zone-boundary point k = (0.5, 0, 0)", "band_gap_with_spin_orbit_eV": 5.85}, "measured": ["Measured: optical gap 4.9 eV (single crystal, 293 K, optical absorption edge).", "Measured: optical gap 4.9 eV (single crystal, 298 K, approximate value, optical absorption edge)."], "structure": {"cell": {"a": 5.46, "b": 7.935, "c": 7.137, "beta": 122.91}, "sites": [["Li", "2a", 0, 0.2395, 0], ["H", "2a", 0.0072, 0.392, 0.6063], ["H", "2a", 0.4996, 0.2269, 0.5605], ["H", "2a", 0.9039, 0.1485, 0.3317], ["Se", "2a", 0.33, 0.1008, 0.7752], ["Se", "2a", 0.6149, 0.3935, 0.2282], ["O", "2a", 0.0764, 0.0247, 0.5226], ["O", "2a", 0.171, 0.2724, 0.8038], ["O", "2a", 0.4164, 0.2904, 0.3009], ["O", "2a", 0.5792, 0.2045, 0.7204], ["O", "2a", 0.8094, 0.2291, 0.1973], ["O", "2a", 0.9015, 0.4801, 0.4811]], "relaxed_in": "r²SCAN", "starting_structure": "a measured one, of the deuterated compound, from the Crystallography Open Database"}, "ground_state": {"method": "r²SCAN", "program": "dft", "energy_above_hull_meV_per_atom": 0, "band_gap_eV": 4.8, "magnetic_order": "none"}, "notes_on_the_results": {"notes": ["The gap with spin–orbit coupling is HSE06's, less the 0.01 eV that the coupling takes from the gap in r²SCAN on this structure."], "on_the_method": {"known_error": "In our tests on crystals other than halides to which it gave 4 to 6 eV, HSE06 missed 14 measured band gaps by 0.4 eV on average, nearly always too narrow, and 28 edges of absorption by as much, either way."}}, "run_times": {"this_property": ["HSE06 single point with band energies (24 atoms, 24 k-points, bands at 5 k-points): 54 s on 16 vCPUs (Intel Xeon).", "r²SCAN+SOC single point with band energies (24 atoms, 40 k-points, with a search for the band edges over many further k-points): 83 s on 16 vCPUs (Intel Xeon).", "Together these used 37 vCPU-minutes.", "Of these, the runs added for a study of the band edges with spin–orbit coupling (methods run: r²SCAN+SOC) used 22 vCPU-minutes.", "A calculation may also rest on runs that weren't added for it."]}}